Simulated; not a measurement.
{"formula": "Ca4Bi2O", "space_group": "I4/mmm", "property": "point defect", "of": {"defect": "Te on Bi's site"}, "method": {"name": "HSE06 supercell at one k-point, with the atoms held where r²SCAN+rVV10 left them after a search in PBEsol, and corrected for its size", "program": "VASP 6.6.1, with our DFT code for the band gap and the permittivities, and pydefect 0.10.1 for the correction", "known_error": "Twenty donors' levels were 0.13 eV from measured ones on average, but the eight deeper than 0.1 eV were 0.3 off and the worst 1.2."}, "notes": ["Charges from +1 to −1 were calculated, in a supercell of 49 atoms whose images lie 10.5 Å apart. There, at one mean-value k-point, away from Γ, VASP relaxed eight defect structures with PBEsol, and then, with r²SCAN+rVV10, the best at each charge that the defect held. A relaxation stops, often at its first step in the second functional, once it is predicted to gain under 4 meV more in the first or 8 meV in the second, and that gain is counted. One that runs out of steps may have up to 50 meV left. The size correction (after Kumagai and Oba) uses a static permittivity of 18 to 44 by axis.", "Only the nearest neighbours are listed, so longer bonds may be left out.", "A shallow level's depth isn't the hybrid's own, since the model takes its mass and permittivity from the study in r²SCAN.", "The remaining notes are on the crystal's structure and ground state.", "Without spin–orbit coupling, the gap in r²SCAN+rVV10 of a compound of Pb, Bi or Po can be far wider than the real one, as it is in PbTe and Bi₂Te₃.", "With spin–orbit coupling a gap in r²SCAN+rVV10 is usually too narrow, so it needn't be nearer the real one than the gap without."], "caution": "Some of these results are doubtful; see the notes after them.", "structure": {"cell": {"a": 4.715, "c": 16.432}, "sites": [["Ca", "4c", 0, 0.5, 0], ["Ca", "4e", 0, 0, 0.1632], ["Bi", "4e", 0, 0, 0.3594], ["O", "2a", 0, 0, 0]], "relaxed_in": "r²SCAN+rVV10", "starting_structure": "a calculated one from the Materials Project"}, "values": {"host_band_gap_eV": 1.43, "stable_charges": [1, 0], "transition_levels": [{"charges": "+1/0", "above_valence_band_eV": 1.43, "below_conduction_band_eV": 0.0, "kind": "shallow donor"}]}, "ground_state": {"method": "r²SCAN+rVV10", "program": "our DFT code", "energy_above_hull_meV_per_atom": 0, "magnetic_order": "none"}, "notes_on_the_results": {"notes": ["VASP then ran HSE06 on two of the defect's structures and on the perfect cell, with the atoms held. Those are the states that were stable in r²SCAN or might become so, and the hybrid hasn't tested any other charge. The valence-band top is the perfect cell's highest level, moved by r²SCAN's step from its k-point to the true top, and the gap of 1.4 eV is HSE06's by our DFT code. These values leave out spin–orbit coupling, which narrows the ground state's gap by 0.52 eV.", "As the Fermi level rises through the gap, the defect's charge goes from +1 to 0. (+1/0) is shallow: no deeper state of its electron was found, and a hydrogen-like model with a calculated band mass of 0.26 free-electron masses binds it by under 0.01 eV. No negative state was found to be stable in the gap.", "Counting from the valence-band top, the study from r²SCAN+rVV10's energies, in the same gap, has (+1/0) shallow, under 0.01 eV from the conduction-band bottom by a hydrogen-like model.", "At a charge of +1, it has 9 Ca at 3.28 to 3.42 Å and 4 O at 3.95 Å, where Bi had 9 Ca at 3.22 to 3.35 Å and 4 O at 4.06 Å.", "In HSE06 some of the charge is in a band at a charge of 0, so that state is left out.", "At a charge of −1 the extra electrons spread widely from each of the search's usual starting structures that settled in PBEsol, whose conduction band lies too low. So four distorted starting structures were relaxed again at a k-point where that band lies 0.38 eV higher. None gave a settled structure with those electrons localised in the gap. A DX centre isn't ruled out.", "These further numbers aren't settled. A state at a charge of 0 isn't counted, since some of the charge is in a band. If it is counted, then by HSE06's own states, at +1 and 0, (+1/0) lies 0.21 eV inside the conduction band. The energy of so spread an electron depends on the cell. At its one k-point, the perfect crystal's lowest empty level lies 0.42 eV above the conduction-band bottom, and the electron gains up to 0.10 eV by exchange with itself."]}, "run_times": {"this_property": ["Our DFT code, r²SCAN single point, 2 runs (7 atoms): 5 s (75 k-points) and 6 s (243 k-points) on 4 vCPUs (AMD EPYC).", "Our DFT code, r²SCAN single point with band energies, 4 runs (7 atoms): from 5 s (75 k-points, bands at 12 k-points) to 8 s (75 k-points, bands at 39 k-points) on 4 vCPUs (AMD EPYC), summing to 25 s.", "Our DFT code, HSE06 single point with band energies (7 atoms, 147 k-points, bands at 3 k-points): 61 s on 16 vCPUs (AMD EPYC).", "Our DFT code, r²SCAN DFPT Γ-point phonons, permittivity and Born charges with their ground state (7 atoms, 147 k-points, 1,176-point k-mesh for the density and further k-points of its own for the field's response): 82 s on 16 vCPUs (AMD EPYC).", "Our DFT code, r²SCAN DFPT Γ-point phonons with their ground state (7 atoms, 512 k-points): 41 s on 16 vCPUs (AMD EPYC).", "pydefect, finite-size charge corrections, 8 runs: 2 to 3 s each on 4 vCPUs, summing to 19 s.", "Its runs, timed or not, include those on the perfect crystal, and the semilocal search for the defect's structures."]}}